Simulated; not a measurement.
{"formula": "Sc6AgGa3", "space_group": "P2_1/m", "property": "Bader charges", "method": {"name": "r²SCAN, with Bader's analysis of the density", "program": "our DFT code", "known_error": "In our tests on over 100 crystals, our DFT code's and VASP's mean charges of an element differed by 0.01 e in the median, and by about 0.3 e at most, in perchlorates, where our DFT code's match a calculation with all the electrons."}, "notes": ["Sites are numbered by element in the order of the structure's list, and are given only where an element's atoms differ by 0.05 e or more.", "A Bader charge is not an oxidation state: in a salt it's usually smaller, and in an alloy it also counts how the atoms share the space.", "Our own script averages the atoms' charges, and gives any maximum of the density on a bond between two like atoms of a non-metal or metalloid to those atoms.", "Electrons between the atoms, as in an electride, count as an atom's unless the density has a maximum there."], "caution": "The crystal's structure or ground state is in some doubt; see the notes after the results.", "values": {"mean_charges_e": {"Sc": 1.29, "Ag": -2.11, "Ga": -1.88}, "charges_of_unlike_sites_e": {"Sc1": 1.34, "Sc2": 1.42, "Sc3": 1.08, "Sc4": 1.21, "Sc5": 1.37, "Sc6": 1.34, "Ga1": -1.73, "Ga2": -2.21, "Ga3": -1.71}, "mean_basin_volumes_Å3": {"Sc": 13.4, "Ag": 32.1, "Ga": 29.5}}, "structure": {"cell": {"a": 8.441, "b": 4.785, "c": 10.473, "beta": 108.2}, "sites": [["Sc", "2e", 0.0394, 0.25, 0.4116], ["Sc", "2e", 0.2469, 0.25, 0.9961], ["Sc", "2e", 0.3653, 0.25, 0.33], ["Sc", "2e", 0.3969, 0.25, 0.6198], ["Sc", "2e", 0.6653, 0.25, 0.1992], ["Sc", "2e", 0.8487, 0.25, 0.825], ["Ag", "2e", 0.5521, 0.25, 0.8943], ["Ga", "2e", 0.1247, 0.25, 0.7109], ["Ga", "2e", 0.7187, 0.25, 0.5299], ["Ga", "2e", 0.9711, 0.25, 0.1185]], "relaxed_in": "r²SCAN", "starting_structure": "a calculated one from the Alexandria database"}, "ground_state": {"method": "r²SCAN", "program": "our DFT code", "energy_above_hull_meV_per_atom": 91, "magnetic_order": "ferromagnetic", "kind_of_order_is_decided_in_this_method": false}, "notes_on_the_results": {"notes": ["The remaining notes are on the crystal's structure and ground state.", "The magnetic order is undecided, since the lowest states are too close to rank with confidence. DFT often gives a metal weak moments that the real one lacks, so this one's may not be real."]}, "run_times": {"this_property": ["Our DFT code, r²SCAN single point with Bader charges (20 atoms, 240 k-points, spin-polarised): 3.3 min on 16 vCPUs (Intel Xeon)."]}}